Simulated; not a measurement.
{"material": "amorphous Al₀.₉Zr₀.₁O₁.₁₃N₀.₂₈ on GaN", "family": "amorphous insulators on GaN and silicon carbide", "design": {"channel": "GaN", "host": "Al", "guest": "Zr", "share": 0.1, "nitrogen": 0.2}, "what": "one periodic stack of amorphous Al₀.₉Zr₀.₁O₁.₁₃N₀.₂₈ and GaN(0001), with two interfaces", "formula": "Al49Ga120Zr5H18N137O67", "method": "Quenched from the melt with the learned potential PET-MAD, and partly relaxed in r²SCAN with the channel's inner planes held. The barriers use this stack's line-up, HSE06 edges for the channel, and dielectric-dependent PBE0 edges for the vibrating glass. The channel is two mirrored halves, whose backs are capped with hydrogen and face each other across a gap.", "check_against_measurements": {"summary": "Barriers for holes were compared with 18 photoemission values from three groups, mostly of simple oxides on GaN. A change of insulator within one group's values was 0.63 eV off, against 1.03 eV for predicting no change, but among the metal oxides alone it was hardly better than predicting no change. Barriers for electrons failed the same check (1.6 eV off, no better than no change), and oxynitrides, the interface's own dipole and the other properties are unchecked.", "properties": {"barrier for holes": {"bar": "missed, with an error in a change of 0.63 eV, where 0.5 was allowed and predicting no change gives 1.03", "least_change_taken_as_resolved": "0.65 eV"}}, "failed": {"barrier for electrons": "an error in a change of 1.63 eV, against a bar of 0.50 and 1.60 for predicting no change"}}, "known_limit": "Against 12 measured cases on GaN and SiC, ten of this method's conduction edges were within about 0.8 eV, as often high as low. MgO's was about 3 eV too low, and that of an oxide of Al and Ti 1.5 eV too high. So a change in the barrier for electrons between insulators was no better than predicting none.", "caveats": ["By our own rule, a cell is partly crystallised if its cations' strongest Bragg peak is over half a perfect crystal's. Glassy ones have 0.15 to 0.4 of it, and some lie between.", "The hybrid's gaps of these glasses can miss those of real films by about 2 eV either way. Silica's is 9.9 eV against a measured 8.9 (Afanas'ev and Stesmans, 2000), and MgO's barriers on GaN are 2.3 eV for holes and 0.1 for electrons, against a measured 1.2 and 2.8 (Supardan and colleagues, 2019)."], "against_photoemission": "This very pair wasn't compared. In the check's Al₂O₃ on GaN, the insulator's conduction edge over the channel's valence edge is 0.13 eV above the median of 3 series of measurements (whose values span 0.8 eV), and the barrier for holes is within 0.1 eV of the median of 2 series of measurements (whose values span 0.8 eV). Nitrogen moves the valence edge, and this design may miss by another amount.", "quench_ps": 13.8, "partly_crystallised": false, "strongest_bragg_peak_of_the_cations": 0.332, "barriers_ev": {"electrons": 2.094, "holes": 0.594}, "r2scan_gap_at_one_k_point_ev": 0.9, "largest_force_left_ev_angstrom": 0.086, "structure_from_learned_potential": {"lattice_angstrom": [[9.567, 5.524, 0.0], [-9.567, 5.524, 0.0], [0.0, 0.0, 45.957]], "sites_fractional": [["Ga", 0.9878, 0.4898, 0.6117], ["Ga", 0.16, 0.8261, 0.6073], ["Ga", 0.9944, 0.9944, 0.6088], ["Ga", 0.161, 0.3343, 0.6088], ["Ga", 0.3345, 0.6661, 0.61], ["Ga", 0.3269, 0.16, 0.6074], ["Ga", 0.4912, 0.4949, 0.6097], ["Ga", 0.6604, 0.8322, 0.6098], ["Ga", 0.4956, 0.9962, 0.6083], ["Ga", 0.6576, 0.3294, 0.6112], ["Ga", 0.823, 0.6595, 0.6127], ["Ga", 0.8373, 0.1614, 0.608], ["N", 0.1594, 0.6572, 0.5978], ["N", 0.3283, 0.9944, 0.5949], ["N", 0.1612, 0.1644, 0.597], ["N", 0.3294, 0.4962, 0.595], ["N", 0.4986, 0.8346, 0.5946], ["N", 0.4948, 0.3293, 0.5962], ["N", 0.6591, 0.663, 0.5979], ["N", 0.8284, 0.9915, 0.5946], ["N", 0.6666, 0.1655, 0.5986], ["N", 0.8243, 0.4949, 0.5974], ["N", 0.9921, 0.8254, 0.5959], ["N", 0.9958, 0.3327, 0.5947], ["Ga", 0.1658, 0.6643, 0.5543], ["Ga", 0.3329, 0.9991, 0.5528], ["Ga", 0.1655, 0.1667, 0.5537], ["Ga", 0.3333, 0.4999, 0.5534], ["Ga", 0.5001, 0.8332, 0.5531], ["Ga", 0.5002, 0.3337, 0.5536], ["Ga", 0.6662, 0.6665, 0.5545], ["Ga", 0.8325, 0.9985, 0.553], ["Ga", 0.6671, 0.1671, 0.5543], ["Ga", 0.8327, 0.4998, 0.5546], ["Ga", 0.9982, 0.8318, 0.5537], ["Ga", 0.9999, 0.3341, 0.5532], ["N", 0.0, 0.5, 0.5401], ["N", 0.1667, 0.8333, 0.5401], ["N", 0.0, 0.0, 0.5401], ["N", 0.1667, 0.3333, 0.5401], ["N", 0.3333, 0.6667, 0.5401], ["N", 0.3333, 0.1667, 0.5401], ["N", 0.5, 0.5, 0.5401], ["N", 0.6667, 0.8333, 0.5401], ["N", 0.5, 0.0, 0.5401], ["N", 0.6667, 0.3333, 0.5401], ["N", 0.8333, 0.6667, 0.5401], ["N", 0.8333, 0.1667, 0.5401], ["Ga", 0.0, 0.5, 0.4975], ["Ga", 0.1667, 0.8333, 0.4975], ["Ga", 0.0, 0.0, 0.4975], ["Ga", 0.1667, 0.3333, 0.4975], ["Ga", 0.3333, 0.6667, 0.4975], ["Ga", 0.3333, 0.1667, 0.4975], ["Ga", 0.5, 0.5, 0.4975], ["Ga", 0.6667, 0.8333, 0.4975], ["Ga", 0.5, 0.0, 0.4975], ["Ga", 0.6667, 0.3333, 0.4975], ["Ga", 0.8333, 0.6667, 0.4975], ["Ga", 0.8333, 0.1667, 0.4975], ["N", 0.1667, 0.6667, 0.4836], ["N", 0.3333, 1.0, 0.4836], ["N", 0.1667, 0.1667, 0.4836], ["N", 0.3333, 0.5, 0.4836], ["N", 0.5, 0.8333, 0.4836], ["N", 0.5, 0.3333, 0.4836], ["N", 0.6667, 0.6667, 0.4836], ["N", 0.8333, 1.0, 0.4836], ["N", 0.6667, 0.1667, 0.4836], ["N", 0.8333, 0.5, 0.4836], ["N", 0.0, 0.8333, 0.4836], ["N", 1.0, 0.3333, 0.4836], ["Ga", 0.1667, 0.6667, 0.441], ["Ga", 0.3333, 1.0, 0.441], ["Ga", 0.1667, 0.1667, 0.441], ["Ga", 0.3333, 0.5, 0.441], ["Ga", 0.5, 0.8333, 0.441], ["Ga", 0.5, 0.3333, 0.441], ["Ga", 0.6667, 0.6667, 0.441], ["Ga", 0.8333, 1.0, 0.441], ["Ga", 0.6667, 0.1667, 0.441], ["Ga", 0.8333, 0.5, 0.441], ["Ga", 0.0, 0.8333, 0.441], ["Ga", 1.0, 0.3333, 0.441], ["N", 0.0, 0.5, 0.427], ["N", 0.1667, 0.8333, 0.427], ["N", 0.0, 0.0, 0.427], ["N", 0.1667, 0.3333, 0.427], ["N", 0.3333, 0.6667, 0.427], ["N", 0.3333, 0.1667, 0.427], ["N", 0.5, 0.5, 0.427], ["N", 0.6667, 0.8333, 0.427], ["N", 0.5, 0.0, 0.427], ["N", 0.6667, 0.3333, 0.427], ["N", 0.8333, 0.6667, 0.427], ["N", 0.8333, 0.1667, 0.427], ["Ga", 0.0, 0.5, 0.3845], ["Ga", 0.1667, 0.8333, 0.3845], ["Ga", 0.0, 0.0, 0.3845], ["Ga", 0.1667, 0.3333, 0.3845], ["Ga", 0.3333, 0.6667, 0.3845], ["Ga", 0.3333, 0.1667, 0.3845], ["Ga", 0.5, 0.5, 0.3845], ["Ga", 0.6667, 0.8333, 0.3845], ["Ga", 0.5, 0.0, 0.3845], ["Ga", 0.6667, 0.3333, 0.3845], ["Ga", 0.8333, 0.6667, 0.3845], ["Ga", 0.8333, 0.1667, 0.3845], ["N", 0.1667, 0.6667, 0.3705], ["N", 0.3333, 1.0, 0.3705], ["N", 0.1667, 0.1667, 0.3705], ["N", 0.3333, 0.5, 0.3705], ["N", 0.5, 0.8333, 0.3705], ["N", 0.5, 0.3333, 0.3705], ["N", 0.6667, 0.6667, 0.3705], ["N", 0.8333, 1.0, 0.3705], ["N", 0.6667, 0.1667, 0.3705], ["N", 0.8333, 0.5, 0.3705], ["N", 0.0, 0.8333, 0.3705], ["N", 1.0, 0.3333, 0.3705], ["H", 0.3333, 1.0, 0.3483], ["H", 0.1667, 0.1667, 0.3483], ["H", 0.3333, 0.5, 0.3483], ["H", 0.5, 0.8333, 0.3483], ["H", 0.6667, 0.6667, 0.3483], ["H", 0.6667, 0.1667, 0.3483], ["H", 0.8333, 0.5, 0.3483], ["H", 0.0, 0.8333, 0.3483], ["H", 1.0, 0.3333, 0.3483], ["Ga", 0.0118, 0.5061, 0.9975], ["Ga", 0.181, 0.8386, 0.9995], ["Ga", 0.0167, 0.0072, 0.9989], ["Ga", 0.1828, 0.3398, 0.0008], ["Ga", 0.3435, 0.6704, 0.0009], ["Ga", 0.3453, 0.167, 0.9975], ["Ga", 0.5095, 0.5035, 0.0013], ["Ga", 0.6749, 0.8413, 0.0018], ["Ga", 0.5123, 0.0043, 0.9999], ["Ga", 0.6769, 0.3354, 0.0], ["Ga", 0.843, 0.6687, 0.0037], ["Ga", 0.8548, 0.1759, 0.9952], ["N", 0.1757, 0.6695, 0.0135], ["N", 0.3443, 0.0041, 0.0144], ["N", 0.1824, 0.1731, 0.014], ["N", 0.3446, 0.5055, 0.0149], ["N", 0.5076, 0.8362, 0.0152], ["N", 0.5093, 0.3356, 0.0129], ["N", 0.6753, 0.6726, 0.0148], ["N", 0.847, 0.008, 0.0119], ["N", 0.6855, 0.1735, 0.0128], ["N", 0.8426, 0.5005, 0.0145], ["N", 0.0106, 0.8381, 0.0137], ["N", 0.0137, 0.3404, 0.0127], ["Ga", 0.1672, 0.6668, 0.056], ["Ga", 0.3347, 0.0008, 0.0562], ["Ga", 0.1694, 0.1677, 0.0562], ["Ga", 0.3343, 0.5007, 0.057], ["Ga", 0.5004, 0.8339, 0.057], ["Ga", 0.5005, 0.3325, 0.056], ["Ga", 0.6671, 0.6674, 0.0571], ["Ga", 0.836, 0.0027, 0.0556], ["Ga", 0.6698, 0.1675, 0.0556], ["Ga", 0.8345, 0.4989, 0.0567], ["Ga", 0.0023, 0.8351, 0.0564], ["Ga", 0.001, 0.3341, 0.0555], ["N", 0.0, 0.5, 0.0704], ["N", 0.1667, 0.8333, 0.0704], ["N", 0.0, 0.0, 0.0704], ["N", 0.1667, 0.3333, 0.0704], ["N", 0.3333, 0.6667, 0.0704], ["N", 0.3333, 0.1667, 0.0704], ["N", 0.5, 0.5, 0.0704], ["N", 0.6667, 0.8333, 0.0704], ["N", 0.5, 0.0, 0.0704], ["N", 0.6667, 0.3333, 0.0704], ["N", 0.8333, 0.6667, 0.0704], ["N", 0.8333, 0.1667, 0.0704], ["Ga", 0.0, 0.5, 0.113], ["Ga", 0.1667, 0.8333, 0.113], ["Ga", 0.0, 0.0, 0.113], ["Ga", 0.1667, 0.3333, 0.113], ["Ga", 0.3333, 0.6667, 0.113], ["Ga", 0.3333, 0.1667, 0.113], ["Ga", 0.5, 0.5, 0.113], ["Ga", 0.6667, 0.8333, 0.113], ["Ga", 0.5, 0.0, 0.113], ["Ga", 0.6667, 0.3333, 0.113], ["Ga", 0.8333, 0.6667, 0.113], ["Ga", 0.8333, 0.1667, 0.113], ["N", 0.1667, 0.6667, 0.127], ["N", 0.3333, 1.0, 0.127], ["N", 0.1667, 0.1667, 0.127], ["N", 0.3333, 0.5, 0.127], ["N", 0.5, 0.8333, 0.127], ["N", 0.5, 0.3333, 0.127], ["N", 0.6667, 0.6667, 0.127], ["N", 0.8333, 1.0, 0.127], ["N", 0.6667, 0.1667, 0.127], ["N", 0.8333, 0.5, 0.127], ["N", 0.0, 0.8333, 0.127], ["N", 1.0, 0.3333, 0.127], ["Ga", 0.1667, 0.6667, 0.1695], ["Ga", 0.3333, 1.0, 0.1695], ["Ga", 0.1667, 0.1667, 0.1695], ["Ga", 0.3333, 0.5, 0.1695], ["Ga", 0.5, 0.8333, 0.1695], ["Ga", 0.5, 0.3333, 0.1695], ["Ga", 0.6667, 0.6667, 0.1695], ["Ga", 0.8333, 1.0, 0.1695], ["Ga", 0.6667, 0.1667, 0.1695], ["Ga", 0.8333, 0.5, 0.1695], ["Ga", 0.0, 0.8333, 0.1695], ["Ga", 1.0, 0.3333, 0.1695], ["N", 0.0, 0.5, 0.1835], ["N", 0.1667, 0.8333, 0.1835], ["N", 0.0, 0.0, 0.1835], ["N", 0.1667, 0.3333, 0.1835], ["N", 0.3333, 0.6667, 0.1835], ["N", 0.3333, 0.1667, 0.1835], ["N", 0.5, 0.5, 0.1835], ["N", 0.6667, 0.8333, 0.1835], ["N", 0.5, 0.0, 0.1835], ["N", 0.6667, 0.3333, 0.1835], ["N", 0.8333, 0.6667, 0.1835], ["N", 0.8333, 0.1667, 0.1835], ["Ga", 0.0, 0.5, 0.2261], ["Ga", 0.1667, 0.8333, 0.2261], ["Ga", 0.0, 0.0, 0.2261], ["Ga", 0.1667, 0.3333, 0.2261], ["Ga", 0.3333, 0.6667, 0.2261], ["Ga", 0.3333, 0.1667, 0.2261], ["Ga", 0.5, 0.5, 0.2261], ["Ga", 0.6667, 0.8333, 0.2261], ["Ga", 0.5, 0.0, 0.2261], ["Ga", 0.6667, 0.3333, 0.2261], ["Ga", 0.8333, 0.6667, 0.2261], ["Ga", 0.8333, 0.1667, 0.2261], ["N", 0.1667, 0.6667, 0.24], ["N", 0.3333, 1.0, 0.24], ["N", 0.1667, 0.1667, 0.24], ["N", 0.3333, 0.5, 0.24], ["N", 0.5, 0.8333, 0.24], ["N", 0.5, 0.3333, 0.24], ["N", 0.6667, 0.6667, 0.24], ["N", 0.8333, 1.0, 0.24], ["N", 0.6667, 0.1667, 0.24], ["N", 0.8333, 0.5, 0.24], ["N", 0.0, 0.8333, 0.24], ["N", 1.0, 0.3333, 0.24], ["H", 0.3333, 1.0, 0.2622], ["H", 0.1667, 0.1667, 0.2622], ["H", 0.3333, 0.5, 0.2622], ["H", 0.5, 0.8333, 0.2622], ["H", 0.6667, 0.6667, 0.2622], ["H", 0.6667, 0.1667, 0.2622], ["H", 0.8333, 0.5, 0.2622], ["H", 0.0, 0.8333, 0.2622], ["H", 1.0, 0.3333, 0.2622], ["Al", 0.3654, 0.5163, 0.9438], ["Al", 0.9829, 0.6352, 0.8196], ["O", 0.4537, 0.8117, 0.8072], ["Al", 0.5729, 0.6342, 0.7551], ["N", 0.4241, 0.669, 0.7519], ["O", 0.477, 0.8434, 0.7013], ["Al", 0.3331, 0.5101, 0.6623], ["Al", 0.9642, 0.3714, 0.7817], ["O", 0.3448, 0.2704, 0.6996], ["O", 0.6572, 0.82, 0.9609], ["O", 0.1584, 0.6666, 0.8216], ["O", 0.2099, 0.327, 0.7515], ["O", 0.4086, 0.9254, 0.7552], ["Zr", 0.9635, 0.79, 0.8817], ["Al", 0.0859, 0.7021, 0.9335], ["O", 0.8033, 0.6328, 0.9641], ["Al", 0.7737, 0.3463, 0.673], ["Al", 0.5097, 0.8401, 0.9472], ["N", 0.9941, 0.516, 0.9564], ["O", 0.6545, 0.4451, 0.8869], ["O", 0.6329, 0.3463, 0.7653], ["Al", 0.1221, 0.957, 0.8199], ["Al", 0.3946, 0.3258, 0.8399], ["O", 0.1924, 0.6821, 0.7131], ["N", 0.3899, 0.5408, 0.9034], ["O", 0.6682, 0.9631, 0.7592], ["O", 0.8499, 0.9809, 0.7026], ["O", 0.9683, 0.7871, 0.809], ["O", 0.9378, 0.2142, 0.9556], ["O", 0.477, 0.2914, 0.8099], ["O", 0.9185, 0.1546, 0.6433], ["N", 0.7371, 0.2953, 0.8559], ["Zr", 0.8118, 0.1372, 0.7251], ["O", 0.932, 0.4232, 0.6503], ["Al", 0.2372, 0.106, 0.8811], ["O", 0.0985, 0.3317, 0.912], ["Al", 0.9971, 0.3071, 0.6668], ["O", 0.1674, 0.3848, 0.6479], ["N", 0.1392, 0.1121, 0.8002], ["O", 0.6793, 0.8931, 0.65], ["Al", 0.4926, 0.8395, 0.7703], ["N", 0.8809, 0.4709, 0.8], ["Al", 0.1931, 0.002, 0.938], ["O", 0.715, 0.6991, 0.9149], ["Al", 0.3216, 0.8235, 0.827], ["O", 0.1429, 0.8765, 0.7521], ["O", 0.6473, 0.6971, 0.7917], ["Al", 0.3226, 0.6831, 0.8884], ["Al", 0.2194, 0.3311, 0.7134], ["O", 0.2983, 0.0065, 0.9058], ["Zr", 0.6917, 0.3278, 0.8097], ["N", 0.5377, 0.0052, 0.9602], ["N", 0.8286, 0.6608, 0.6536], ["O", 0.8835, 0.8883, 0.7599], ["Al", 0.838, 0.2123, 0.8381], ["O", 0.9259, 0.6101, 0.8567], ["Zr", 0.5895, 0.6083, 0.8828], ["Al", 0.2934, 0.9725, 0.7714], ["Al", 0.5072, 0.8428, 0.6638], ["Al", 0.1512, 0.81, 0.7186], ["O", 0.6212, 0.3213, 0.6539], ["O", 0.4633, 0.9685, 0.649], ["Al", 0.4623, 0.3105, 0.7727], ["O", 0.2272, 0.3593, 0.9604], ["N", 0.1094, 0.9571, 0.8588], ["Al", 0.6812, 0.6784, 0.9509], ["Al", 0.786, 0.048, 0.7876], ["O", 0.4128, 0.2081, 0.864], ["Al", 0.1732, 0.5065, 0.823], ["Al", 0.9511, 0.9228, 0.7255], ["Al", 0.5116, 0.6455, 0.8212], ["O", 0.5182, 0.5281, 0.9604], ["N", 0.0142, 0.3119, 0.8225], ["O", 0.3577, 0.1466, 0.7559], ["Al", 0.7406, 0.9044, 0.8516], ["N", 0.3092, 0.9831, 0.702], ["Al", 0.2786, 0.1109, 0.721], ["O", 0.3697, 0.1431, 0.9576], ["Al", 0.5742, 0.2664, 0.8787], ["Al", 0.4684, 0.9876, 0.7191], ["Al", 0.4482, 0.2995, 0.6664], ["Al", 0.9885, 0.3713, 0.934], ["Al", 0.8215, 0.4982, 0.9462], ["O", 0.0529, 0.2713, 0.6999], ["N", 0.8275, 0.9679, 0.8168], ["O", 0.045, 0.8426, 0.9207], ["O", 0.1847, 0.6727, 0.9085], ["Al", 0.5323, 0.1527, 0.9445], ["O", 0.6749, 0.3301, 0.9572], ["O", 0.1107, 0.0872, 0.7294], ["O", 0.1589, 0.8497, 0.6481], ["N", 0.6299, 0.1465, 0.7205], ["Al", 0.2269, 0.4023, 0.8835], ["O", 0.7623, 0.4348, 0.7047], ["O", 0.865, 0.3415, 0.9057], ["Al", 0.342, 0.6718, 0.7172], ["O", 0.7363, 0.1676, 0.8042], ["O", 0.4574, 0.4582, 0.7638], ["Al", 0.3018, 0.4943, 0.771], ["O", 0.9757, 0.9586, 0.6493], ["O", 0.1796, 0.1417, 0.9144], ["O", 0.3703, 0.6692, 0.9602], ["O", 0.5224, 0.5067, 0.8421], ["O", 0.8977, 0.5863, 0.9126], ["O", 0.3624, 0.8475, 0.8639], ["O", 0.9349, 0.1627, 0.7656], ["O", 0.3391, 0.5216, 0.8095], ["Al", 0.3201, 0.9824, 0.6629], ["O", 0.2764, 0.943, 0.809], ["Al", 0.7131, 0.3192, 0.7361], ["Al", 0.9965, 0.8193, 0.6625], ["O", 0.0721, 0.0475, 0.9606], ["O", 0.3174, 0.5095, 0.7004], ["Al", 0.8372, 0.8284, 0.7954], ["O", 0.8218, 0.2257, 0.6837], ["N", 0.985, 0.8003, 0.7027], ["O", 0.5662, 0.7534, 0.853], ["O", 0.4691, 0.8328, 0.9098], ["O", 0.8699, 0.3293, 0.7471], ["N", 0.393, 0.6777, 0.6478], ["Al", 0.0926, 0.1527, 0.7654], ["Al", 0.8516, 0.9993, 0.6645], ["Al", 0.8359, 0.4699, 0.8821], ["N", 0.2227, 0.2706, 0.8575], ["O", 0.6644, 0.6517, 0.7228], ["Zr", 0.7864, 0.6256, 0.6969], ["O", 0.1853, 0.8442, 0.9598], ["N", 0.5717, 0.1362, 0.9042], ["O", 0.1418, 0.4901, 0.7801], ["Al", 0.0923, 0.1975, 0.8285], ["O", 0.3408, 0.1415, 0.6479], ["O", 0.7807, 0.0763, 0.8669], ["Al", 0.0998, 0.2026, 0.9398], ["Al", 0.4172, 0.9542, 0.8962], ["Al", 0.742, 0.1801, 0.8907], ["O", 0.2273, 0.5379, 0.8613], ["O", 0.4479, 0.4448, 0.6504], ["O", 0.798, 0.7954, 0.8659]]}, "structure_after_r2scan": {"lattice_angstrom": [[9.567, 5.524, 0.0], [-9.567, 5.524, 0.0], [0.0, 0.0, 45.957]], "sites_fractional": [["Ga", 0.9853, 0.4897, 0.6122], ["Ga", 0.1577, 0.8266, 0.608], ["Ga", 0.9922, 0.9946, 0.6095], ["Ga", 0.1589, 0.3352, 0.6093], ["Ga", 0.3326, 0.6665, 0.6106], ["Ga", 0.3252, 0.1608, 0.6082], ["Ga", 0.4891, 0.4951, 0.6105], ["Ga", 0.658, 0.8328, 0.6106], ["Ga", 0.4929, 0.9965, 0.609], ["Ga", 0.6559, 0.3303, 0.6121], ["Ga", 0.8208, 0.6594, 0.6134], ["Ga", 0.8352, 0.1618, 0.6086], ["N", 0.1573, 0.6579, 0.5981], ["N", 0.3263, 0.9952, 0.5953], ["N", 0.1593, 0.1649, 0.5974], ["N", 0.3278, 0.4968, 0.5952], ["N", 0.4969, 0.8354, 0.5949], ["N", 0.4932, 0.3297, 0.5965], ["N", 0.6567, 0.6634, 0.5982], ["N", 0.8266, 0.992, 0.595], ["N", 0.6642, 0.1659, 0.5989], ["N", 0.8223, 0.4949, 0.5975], ["N", 0.9905, 0.8265, 0.5962], ["N", 0.9937, 0.3326, 0.595], ["Ga", 0.1653, 0.6644, 0.5547], ["Ga", 0.3327, 0.9991, 0.5531], ["Ga", 0.1653, 0.1668, 0.5541], ["Ga", 0.3332, 0.4999, 0.5536], ["Ga", 0.5001, 0.8334, 0.5534], ["Ga", 0.5001, 0.3338, 0.5539], ["Ga", 0.6658, 0.6667, 0.5549], ["Ga", 0.8323, 0.9985, 0.5533], ["Ga", 0.6667, 0.1672, 0.5546], ["Ga", 0.8323, 0.4998, 0.5548], ["Ga", 0.9979, 0.8319, 0.554], ["Ga", 0.9997, 0.3342, 0.5534], ["N", 0.0, 0.5, 0.5401], ["N", 0.1667, 0.8333, 0.5401], ["N", 0.0, 0.0, 0.5401], ["N", 0.1667, 0.3333, 0.5401], ["N", 0.3333, 0.6667, 0.5401], ["N", 0.3333, 0.1667, 0.5401], ["N", 0.5, 0.5, 0.5401], ["N", 0.6667, 0.8333, 0.5401], ["N", 0.5, 0.0, 0.5401], ["N", 0.6667, 0.3333, 0.5401], ["N", 0.8333, 0.6667, 0.5401], ["N", 0.8333, 0.1667, 0.5401], ["Ga", 0.0, 0.5, 0.4975], ["Ga", 0.1667, 0.8333, 0.4975], ["Ga", 0.0, 0.0, 0.4975], ["Ga", 0.1667, 0.3333, 0.4975], ["Ga", 0.3333, 0.6667, 0.4975], ["Ga", 0.3333, 0.1667, 0.4975], ["Ga", 0.5, 0.5, 0.4975], ["Ga", 0.6667, 0.8333, 0.4975], ["Ga", 0.5, 0.0, 0.4975], ["Ga", 0.6667, 0.3333, 0.4975], ["Ga", 0.8333, 0.6667, 0.4975], ["Ga", 0.8333, 0.1667, 0.4975], ["N", 0.1667, 0.6667, 0.4836], ["N", 0.3333, 1.0, 0.4836], ["N", 0.1667, 0.1667, 0.4836], ["N", 0.3333, 0.5, 0.4836], ["N", 0.5, 0.8333, 0.4836], ["N", 0.5, 0.3333, 0.4836], ["N", 0.6667, 0.6667, 0.4836], ["N", 0.8333, 1.0, 0.4836], ["N", 0.6667, 0.1667, 0.4836], ["N", 0.8333, 0.5, 0.4836], ["N", 0.0, 0.8333, 0.4836], ["N", 1.0, 0.3333, 0.4836], ["Ga", 0.1667, 0.6667, 0.441], ["Ga", 0.3333, 1.0, 0.441], ["Ga", 0.1667, 0.1667, 0.441], ["Ga", 0.3333, 0.5, 0.441], ["Ga", 0.5, 0.8333, 0.441], ["Ga", 0.5, 0.3333, 0.441], ["Ga", 0.6667, 0.6667, 0.441], ["Ga", 0.8333, 1.0, 0.441], ["Ga", 0.6667, 0.1667, 0.441], ["Ga", 0.8333, 0.5, 0.441], ["Ga", 0.0, 0.8333, 0.441], ["Ga", 1.0, 0.3333, 0.441], ["N", 0.0, 0.5, 0.427], ["N", 0.1667, 0.8333, 0.427], ["N", 0.0, 0.0, 0.427], ["N", 0.1667, 0.3333, 0.427], ["N", 0.3333, 0.6667, 0.427], ["N", 0.3333, 0.1667, 0.427], ["N", 0.5, 0.5, 0.427], ["N", 0.6667, 0.8333, 0.427], ["N", 0.5, 0.0, 0.427], ["N", 0.6667, 0.3333, 0.427], ["N", 0.8333, 0.6667, 0.427], ["N", 0.8333, 0.1667, 0.427], ["Ga", 0.0, 0.5, 0.3845], ["Ga", 0.1667, 0.8333, 0.3845], ["Ga", 0.0, 0.0, 0.3845], ["Ga", 0.1667, 0.3333, 0.3845], ["Ga", 0.3333, 0.6667, 0.3845], ["Ga", 0.3333, 0.1667, 0.3845], ["Ga", 0.5, 0.5, 0.3845], ["Ga", 0.6667, 0.8333, 0.3845], ["Ga", 0.5, 0.0, 0.3845], ["Ga", 0.6667, 0.3333, 0.3845], ["Ga", 0.8333, 0.6667, 0.3845], ["Ga", 0.8333, 0.1667, 0.3845], ["N", 0.1667, 0.6667, 0.3705], ["N", 0.3333, 1.0, 0.3705], ["N", 0.1667, 0.1667, 0.3705], ["N", 0.3333, 0.5, 0.3705], ["N", 0.5, 0.8333, 0.3705], ["N", 0.5, 0.3333, 0.3705], ["N", 0.6667, 0.6667, 0.3705], ["N", 0.8333, 1.0, 0.3705], ["N", 0.6667, 0.1667, 0.3705], ["N", 0.8333, 0.5, 0.3705], ["N", 0.0, 0.8333, 0.3705], ["N", 1.0, 0.3333, 0.3705], ["H", 0.3333, 1.0, 0.3483], ["H", 0.1667, 0.1667, 0.3483], ["H", 0.3333, 0.5, 0.3483], ["H", 0.5, 0.8333, 0.3483], ["H", 0.6667, 0.6667, 0.3483], ["H", 0.6667, 0.1667, 0.3483], ["H", 0.8333, 0.5, 0.3483], ["H", 0.0, 0.8333, 0.3483], ["H", 1.0, 0.3333, 0.3483], ["Ga", 0.0067, 0.505, 0.9978], ["Ga", 0.1763, 0.8375, 0.9995], ["Ga", 0.0121, 0.0062, 0.9995], ["Ga", 0.1787, 0.3388, 0.0012], ["Ga", 0.3397, 0.6699, 0.0013], ["Ga", 0.3402, 0.1657, 0.998], ["Ga", 0.5048, 0.5021, 0.0018], ["Ga", 0.671, 0.8406, 0.002], ["Ga", 0.5079, 0.0032, 0.0001], ["Ga", 0.6721, 0.3339, 0.0003], ["Ga", 0.8388, 0.6676, 0.0039], ["Ga", 0.8506, 0.1754, 0.9957], ["N", 0.172, 0.6688, 0.0136], ["N", 0.3399, 0.0028, 0.0146], ["N", 0.1784, 0.1723, 0.0144], ["N", 0.341, 0.5049, 0.0153], ["N", 0.5043, 0.8357, 0.0155], ["N", 0.5051, 0.3345, 0.0133], ["N", 0.6714, 0.6719, 0.015], ["N", 0.843, 0.007, 0.0123], ["N", 0.6817, 0.1727, 0.0131], ["N", 0.8382, 0.4994, 0.0147], ["N", 0.0065, 0.837, 0.0138], ["N", 0.0104, 0.3399, 0.0131], ["Ga", 0.1667, 0.6667, 0.056], ["Ga", 0.3341, 0.0005, 0.0563], ["Ga", 0.169, 0.1677, 0.0563], ["Ga", 0.3338, 0.5006, 0.0571], ["Ga", 0.5, 0.8338, 0.0571], ["Ga", 0.4999, 0.3324, 0.0561], ["Ga", 0.6667, 0.6674, 0.0571], ["Ga", 0.8354, 0.0025, 0.0556], ["Ga", 0.6695, 0.1675, 0.0556], ["Ga", 0.834, 0.4987, 0.0567], ["Ga", 0.0018, 0.8349, 0.0564], ["Ga", 0.0006, 0.3341, 0.0556], ["N", 0.0, 0.5, 0.0704], ["N", 0.1667, 0.8333, 0.0704], ["N", 0.0, 0.0, 0.0704], ["N", 0.1667, 0.3333, 0.0704], ["N", 0.3333, 0.6667, 0.0704], ["N", 0.3333, 0.1667, 0.0704], ["N", 0.5, 0.5, 0.0704], ["N", 0.6667, 0.8333, 0.0704], ["N", 0.5, 0.0, 0.0704], ["N", 0.6667, 0.3333, 0.0704], ["N", 0.8333, 0.6667, 0.0704], ["N", 0.8333, 0.1667, 0.0704], ["Ga", 0.0, 0.5, 0.113], ["Ga", 0.1667, 0.8333, 0.113], ["Ga", 0.0, 0.0, 0.113], ["Ga", 0.1667, 0.3333, 0.113], ["Ga", 0.3333, 0.6667, 0.113], ["Ga", 0.3333, 0.1667, 0.113], ["Ga", 0.5, 0.5, 0.113], ["Ga", 0.6667, 0.8333, 0.113], ["Ga", 0.5, 0.0, 0.113], ["Ga", 0.6667, 0.3333, 0.113], ["Ga", 0.8333, 0.6667, 0.113], ["Ga", 0.8333, 0.1667, 0.113], ["N", 0.1667, 0.6667, 0.127], ["N", 0.3333, 1.0, 0.127], ["N", 0.1667, 0.1667, 0.127], ["N", 0.3333, 0.5, 0.127], ["N", 0.5, 0.8333, 0.127], ["N", 0.5, 0.3333, 0.127], ["N", 0.6667, 0.6667, 0.127], ["N", 0.8333, 1.0, 0.127], ["N", 0.6667, 0.1667, 0.127], ["N", 0.8333, 0.5, 0.127], ["N", 0.0, 0.8333, 0.127], ["N", 1.0, 0.3333, 0.127], ["Ga", 0.1667, 0.6667, 0.1695], ["Ga", 0.3333, 1.0, 0.1695], ["Ga", 0.1667, 0.1667, 0.1695], ["Ga", 0.3333, 0.5, 0.1695], ["Ga", 0.5, 0.8333, 0.1695], ["Ga", 0.5, 0.3333, 0.1695], ["Ga", 0.6667, 0.6667, 0.1695], ["Ga", 0.8333, 1.0, 0.1695], ["Ga", 0.6667, 0.1667, 0.1695], ["Ga", 0.8333, 0.5, 0.1695], ["Ga", 0.0, 0.8333, 0.1695], ["Ga", 1.0, 0.3333, 0.1695], ["N", 0.0, 0.5, 0.1835], ["N", 0.1667, 0.8333, 0.1835], ["N", 0.0, 0.0, 0.1835], ["N", 0.1667, 0.3333, 0.1835], ["N", 0.3333, 0.6667, 0.1835], ["N", 0.3333, 0.1667, 0.1835], ["N", 0.5, 0.5, 0.1835], ["N", 0.6667, 0.8333, 0.1835], ["N", 0.5, 0.0, 0.1835], ["N", 0.6667, 0.3333, 0.1835], ["N", 0.8333, 0.6667, 0.1835], ["N", 0.8333, 0.1667, 0.1835], ["Ga", 0.0, 0.5, 0.2261], ["Ga", 0.1667, 0.8333, 0.2261], ["Ga", 0.0, 0.0, 0.2261], ["Ga", 0.1667, 0.3333, 0.2261], ["Ga", 0.3333, 0.6667, 0.2261], ["Ga", 0.3333, 0.1667, 0.2261], ["Ga", 0.5, 0.5, 0.2261], ["Ga", 0.6667, 0.8333, 0.2261], ["Ga", 0.5, 0.0, 0.2261], ["Ga", 0.6667, 0.3333, 0.2261], ["Ga", 0.8333, 0.6667, 0.2261], ["Ga", 0.8333, 0.1667, 0.2261], ["N", 0.1667, 0.6667, 0.24], ["N", 0.3333, 1.0, 0.24], ["N", 0.1667, 0.1667, 0.24], ["N", 0.3333, 0.5, 0.24], ["N", 0.5, 0.8333, 0.24], ["N", 0.5, 0.3333, 0.24], ["N", 0.6667, 0.6667, 0.24], ["N", 0.8333, 1.0, 0.24], ["N", 0.6667, 0.1667, 0.24], ["N", 0.8333, 0.5, 0.24], ["N", 0.0, 0.8333, 0.24], ["N", 1.0, 0.3333, 0.24], ["H", 0.3333, 1.0, 0.2622], ["H", 0.1667, 0.1667, 0.2622], ["H", 0.3333, 0.5, 0.2622], ["H", 0.5, 0.8333, 0.2622], ["H", 0.6667, 0.6667, 0.2622], ["H", 0.6667, 0.1667, 0.2622], ["H", 0.8333, 0.5, 0.2622], ["H", 0.0, 0.8333, 0.2622], ["H", 1.0, 0.3333, 0.2622], ["Al", 0.3562, 0.515, 0.9443], ["Al", 0.9691, 0.636, 0.8208], ["O", 0.4393, 0.8212, 0.8076], ["Al", 0.5628, 0.6335, 0.7554], ["N", 0.4149, 0.671, 0.7527], ["O", 0.4693, 0.8453, 0.7019], ["Al", 0.3284, 0.5107, 0.6629], ["Al", 0.9541, 0.3788, 0.7834], ["O", 0.3391, 0.2719, 0.7005], ["O", 0.6499, 0.8179, 0.9612], ["O", 0.1436, 0.6664, 0.8233], ["O", 0.1984, 0.3318, 0.7519], ["O", 0.3979, 0.9282, 0.7557], ["Zr", 0.9471, 0.7889, 0.8824], ["Al", 0.073, 0.7002, 0.9333], ["O", 0.7935, 0.6288, 0.9647], ["Al", 0.771, 0.35, 0.6739], ["Al", 0.5026, 0.8397, 0.9472], ["N", 0.9835, 0.5132, 0.957], ["O", 0.6398, 0.4405, 0.8884], ["O", 0.6235, 0.3484, 0.7654], ["Al", 0.1064, 0.9573, 0.8207], ["Al", 0.3815, 0.3194, 0.8403], ["O", 0.1839, 0.681, 0.7141], ["N", 0.3803, 0.5403, 0.9041], ["O", 0.6554, 0.9637, 0.7595], ["O", 0.8422, 0.9811, 0.7034], ["O", 0.9537, 0.786, 0.8099], ["O", 0.9302, 0.2136, 0.9564], ["O", 0.4662, 0.29, 0.8101], ["O", 0.9115, 0.1551, 0.6442], ["N", 0.7236, 0.2934, 0.8566], ["Zr", 0.8014, 0.1353, 0.7262], ["O", 0.9286, 0.4243, 0.6507], ["Al", 0.224, 0.1034, 0.8816], ["O", 0.0897, 0.3322, 0.9129], ["Al", 0.9925, 0.3078, 0.6675], ["O", 0.1631, 0.3863, 0.6482], ["N", 0.1274, 0.1145, 0.8011], ["O", 0.6746, 0.8943, 0.6507], ["Al", 0.4803, 0.8415, 0.7712], ["N", 0.8669, 0.4712, 0.8014], ["Al", 0.181, 1.0, 0.9382], ["O", 0.7037, 0.6914, 0.9155], ["Al", 0.3067, 0.8253, 0.8277], ["O", 0.1316, 0.8743, 0.753], ["O", 0.6331, 0.6872, 0.7927], ["Al", 0.3115, 0.6827, 0.8886], ["Al", 0.2162, 0.3364, 0.714], ["O", 0.2862, 0.0042, 0.9065], ["Zr", 0.6786, 0.3252, 0.8101], ["N", 0.5293, 0.0039, 0.9605], ["N", 0.825, 0.659, 0.654], ["O", 0.8552, 0.8612, 0.7588], ["Al", 0.8276, 0.2147, 0.8386], ["O", 0.908, 0.6085, 0.8574], ["Zr", 0.5776, 0.6071, 0.8834], ["Al", 0.2814, 0.9726, 0.7723], ["Al", 0.502, 0.844, 0.6645], ["Al", 0.1422, 0.8089, 0.7197], ["O", 0.6175, 0.3228, 0.6546], ["O", 0.4576, 0.9688, 0.6495], ["Al", 0.4532, 0.3117, 0.773], ["O", 0.2199, 0.358, 0.961], ["N", 0.0935, 0.9543, 0.8599], ["Al", 0.6716, 0.6745, 0.9513], ["Al", 0.774, 0.0465, 0.788], ["O", 0.3989, 0.2011, 0.8641], ["Al", 0.1636, 0.5095, 0.8239], ["Al", 0.9411, 0.9208, 0.7267], ["Al", 0.5019, 0.6341, 0.822], ["O", 0.5087, 0.5262, 0.9611], ["N", 0.0039, 0.3141, 0.8232], ["O", 0.3462, 0.1469, 0.7567], ["Al", 0.7237, 0.9017, 0.8511], ["N", 0.3001, 0.9834, 0.7028], ["Al", 0.2681, 0.1109, 0.7218], ["O", 0.3599, 0.1404, 0.9583], ["Al", 0.5597, 0.263, 0.8793], ["Al", 0.4602, 0.9896, 0.72], ["Al", 0.4439, 0.3007, 0.6675], ["Al", 0.9767, 0.3686, 0.9341], ["Al", 0.8105, 0.4944, 0.9463], ["O", 0.052, 0.271, 0.6996], ["N", 0.8089, 0.9588, 0.8162], ["O", 0.0307, 0.8409, 0.9213], ["O", 0.1757, 0.6723, 0.9094], ["Al", 0.5214, 0.1502, 0.9447], ["O", 0.6649, 0.3277, 0.958], ["O", 0.1004, 0.0849, 0.7311], ["O", 0.1542, 0.851, 0.6486], ["N", 0.6216, 0.1488, 0.7209], ["Al", 0.217, 0.4022, 0.8841], ["O", 0.76, 0.4387, 0.7056], ["O", 0.851, 0.3373, 0.9063], ["Al", 0.3356, 0.6741, 0.7178], ["O", 0.7281, 0.1687, 0.8046], ["O", 0.4454, 0.4581, 0.7645], ["Al", 0.2911, 0.4977, 0.7718], ["O", 0.97, 0.9584, 0.65], ["O", 0.169, 0.1408, 0.915], ["O", 0.3647, 0.669, 0.9608], ["O", 0.5106, 0.4995, 0.8432], ["O", 0.8875, 0.5836, 0.9131], ["O", 0.3485, 0.8455, 0.8646], ["O", 0.9219, 0.1513, 0.7652], ["O", 0.3284, 0.5226, 0.8103], ["Al", 0.3147, 0.9832, 0.6637], ["O", 0.2611, 0.9441, 0.8099], ["Al", 0.7063, 0.321, 0.7368], ["Al", 0.991, 0.8189, 0.6631], ["O", 0.0641, 0.0476, 0.9613], ["O", 0.3134, 0.5132, 0.7008], ["Al", 0.8209, 0.8211, 0.7953], ["O", 0.8202, 0.2313, 0.6853], ["N", 0.9772, 0.8012, 0.7033], ["O", 0.5501, 0.7469, 0.8527], ["O", 0.4592, 0.8317, 0.91], ["O", 0.8603, 0.3272, 0.7488], ["N", 0.3891, 0.6788, 0.6485], ["Al", 0.0867, 0.1594, 0.7661], ["Al", 0.8471, 0.0005, 0.6655], ["Al", 0.8204, 0.4673, 0.8827], ["N", 0.2123, 0.2696, 0.8585], ["O", 0.6447, 0.6404, 0.7221], ["Zr", 0.7786, 0.6271, 0.6975], ["O", 0.1725, 0.8415, 0.96], ["N", 0.559, 0.1329, 0.9047], ["O", 0.1318, 0.4946, 0.7812], ["Al", 0.0848, 0.2031, 0.8293], ["O", 0.3375, 0.1432, 0.6487], ["O", 0.768, 0.0755, 0.8666], ["Al", 0.0908, 0.2026, 0.9403], ["Al", 0.4046, 0.952, 0.8966], ["Al", 0.7283, 0.1781, 0.8905], ["O", 0.217, 0.5373, 0.8621], ["O", 0.4424, 0.4442, 0.6509], ["O", 0.7823, 0.7992, 0.8679]]}, "definitions": "The barrier for holes is the channel's valence edge less the insulator's, and that for electrons is the insulator's conduction edge less the channel's. By our own rule, the glass's valence edge passes over one filled level for every 20 anions, which in oxides usually puts it 0.2 to 0.7 eV under the highest, and with nitrogen can put it further. Its conduction edge passes over up to as many empty levels that are spread over fewer than ten atoms.", "run_times": ["r²SCAN and HSE06 on the channel's crystal (4 atoms): 11 s on 16 vCPUs (Intel Xeon).", "melt, quench and vibrations of the glass with PET-MAD, 6 runs (123 atoms): 1,452 to 2,868 s each on 4 vCPUs (AMD EPYC, Intel Xeon).", "r²SCAN relaxation of the glass in the DFT code, 6 runs (123 atoms): 143 to 448 s each on 16 vCPUs (AMD EPYC, Intel Xeon).", "levels of the glass in the DFT code, once with HSE06 and twice with dielectric-dependent PBE0, 6 runs (123 atoms): 158 to 233 s each on 16 vCPUs (AMD EPYC, Intel Xeon).", "melt and quench of the insulator on the channel with PET-MAD, 10 runs (306 atoms): 778 to 1,897 s each on 16 vCPUs (AMD EPYC, Intel Xeon).", "r²SCAN relaxation of the stack in the DFT code, 10 runs (396 atoms): 290 to 830 s each on 16 vCPUs (AMD EPYC)."]}